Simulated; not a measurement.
{"formula": "Y3Al5O12", "space_group": "Ia-3d", "property": "effective masses", "method": {"name": "r²SCAN without spin–orbit coupling or phonons, as the bare bands' conductivity masses, averaged over each edge's carriers at 300 K", "program": "The DFT code and BoltzTraP2 26.3.1"}, "notes": ["The distance to the next band is the least at one k-point, among the states within 0.1 eV of the edge.", "The remaining notes are on the crystal's structure and ground state.", "The gap in r²SCAN is typically 20 to 30% too narrow, by our tests."], "caution": "Some of these results are doubtful; see the notes after them.", "structure": {"cell": {"a": 12.01}, "sites": [["Y", "24c", 0.125, 0, 0.25], ["Al", "16a", 0, 0, 0], ["Al", "24d", 0.375, 0, 0.25], ["O", "96h", 0.0307, 0.0504, 0.6489]], "relaxed_in": "r²SCAN", "starting_structure": "a measured one from the Crystallography Open Database"}, "values": {"electron_mass_mₑ": 1.1, "electron_density_of_states_mass_mₑ": 1.1, "effective_density_of_conduction_states_at_300_K_per_cm3": 2.9e+19, "conduction_bottom_at": "Γ", "distance_to_the_next_conduction_band_eV": 0.24, "hole_mass_mₑ": 3.5, "hole_density_of_states_mass_mₑ": 5.4, "effective_density_of_valence_states_at_300_K_per_cm3": 3.2e+20, "valence_top_at": "Γ", "distance_to_the_next_valence_band_eV": 0.0}, "ground_state": {"method": "r²SCAN", "program": "dft", "energy_above_hull_meV_per_atom": 0, "magnetic_order": "none"}, "notes_on_the_results": {"notes": ["Three bands meet at the valence top."], "on_the_method": {"known_error": "We have no test on bands as narrow as its holes', whose masses depend strongly on the functional, and whose real carriers often hop as small polarons, while in our tests the electrons' masses of 12 semiconductors were 8% off HSE06's."}}, "run_times": {"this_property": ["r²SCAN single point with band energies, 6 runs (80 atoms, 3×3×3 k-mesh): from 20 s (bands at 8 k-points) to 7.7 min (bands at 320 k-points) on 16 vCPUs, summing to 17 min.", "BoltzTraP2, band interpolation and Boltzmann transport (80 atoms, 26 bands, 77 irreducible k-points): 4 s on 4 vCPUs (Intel Xeon).", "Together these used 4.5 vCPU-hours."]}}